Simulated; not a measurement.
{"formula": "Ba(PF6)F", "space_group": "P-1", "property": "point defect", "of": {"defect": "interstitial H"}, "method": {"name": "r²SCAN supercell at one k-point, searched from several starting structures in PBEsol, relaxed in VASP, given its energies by single points in our DFT code, corrected for its size, and set against HSE06's band edges", "program": "VASP 6.6.1 for the supercells' structures, with our DFT code for their energies, our DFT code for the band edges and the permittivity, and pydefect 0.10.1 for the correction", "known_error": "This sort of defect wasn't checked systematically, but donors' levels deeper than 0.1 eV were 0.4 eV from measured ones on average, and anion vacancies' 0.6 eV; formation energies were 0.5 eV off for Schottky and Frenkel pairs, nearly all in halides, and a like calculation of neutral oxygen vacancies was 0.8 eV off. All those tests but the oxygen vacancies' had VASP's energies for the supercells, and not our DFT code's. The cells weren't relaxed again in our DFT code, which would usually change the energies only slightly. A capture's relaxation and emission peak are more sensitive to that."}, "notes": ["Charges from +1 to −1 were calculated, in a supercell of 90 atoms whose images lie 10.7 Å apart. There, at one mean-value k-point, away from Γ, VASP relaxed eleven defect structures with PBEsol, and then, with r²SCAN, the best at each charge that the defect held. A relaxation stops, often at its first step in the second functional, once it is predicted to gain under 4 meV more in the first or 8 meV in the second, and that gain is counted. One that runs out of steps may have up to 50 meV left. The size correction (after Kumagai and Oba) uses a static permittivity of 6.5 to 7.9 by axis.", "Only its likeliest places were calculated, so a lower one may have been missed. Only the nearest neighbours are listed, so longer bonds may be left out. HSE06 often makes so wide a gap too narrow, by a few tenths of an eV or, in the widest, by over 2 eV, so levels may lie further from one edge or both than is given, and one just inside the true gap may be missed. The edges' error also passes into the formation energies of charged states, and of those with a shallow or localised carrier.", "The remaining notes are on the crystal's structure and ground state.", "The gap of a halide in r²SCAN is typically 25 to 35% too narrow, by our tests."], "values": {"host_band_gap_eV": 8.68, "stable_charges": [1, -1], "transition_levels": [{"charges": "+1/-1", "above_valence_band_eV": 5.67, "below_conduction_band_eV": 3.01}], "formation_energy_with_fermi_level_at_valence_band_top_eV": {"+1": -3.06, "0": 3.06, "-1": 8.29}, "formation_energy_with_fermi_level_in_mid_gap_eV": 1.28, "growth_for_these_energies": {"favours_the_defect": "most", "chemical_potentials_from_elements_at_0_K_eV": {"H": -0.71}, "in_equilibrium_with": ["H₂ gas at 1000 K and 1 bar"]}, "capture_of_a_carrier": {"charge_before": -1, "captures": "hole", "zero_phonon_line_eV": 5.23, "relaxation_energy_eV": 2.89, "mean_phonon_energy_meV": 49, "huang_rhys_factor": 58.5, "classical_barrier_to_nonradiative_capture_eV": 0.47, "emission_peak_if_radiative_eV": 2.33, "emission_width_at_300_K_eV": 1.03}}, "structure": {"cell": {"a": 4.705, "b": 7.306, "c": 7.516, "alpha": 106.23, "beta": 102.12, "gamma": 90.3}, "sites": [["Ba", "2i", 0.1691, 0.3317, 0.2772], ["P", "2i", 0.3576, 0.1907, 0.7951], ["F", "2i", 0.1096, 0.0691, 0.8459], ["F", "2i", 0.1492, 0.1808, 0.5941], ["F", "2i", 0.2149, 0.386, 0.8942], ["F", "2i", 0.2837, 0.5905, 0.5946], ["F", "2i", 0.3951, 0.6865, 0.2478], ["F", "2i", 0.4367, 0.7954, 0.9973], ["F", "2i", 0.5048, 0.0045, 0.2964]], "relaxed_in": "r²SCAN", "starting_structure": "a guess, made by putting other elements into another crystal's structure, and relaxing or resizing it with learned potentials"}, "ground_state": {"method": "r²SCAN", "program": "our DFT code", "energy_above_hull_meV_per_atom": 0, "magnetic_order": "none"}, "notes_on_the_results": {"notes": ["Aligned by the mean electrostatic potential, HSE06's valence-band top lies 1.01 eV below r²SCAN's, and its conduction-band bottom 0.45 eV above r²SCAN's, whose gap is 7.22 eV with the supercell's settings. Unless it is said below, a deep level stays put while those edges move, so its depth changes by that edge's shift.", "The formation energies and levels are from single points in our DFT code with r²SCAN, at the same k-point, on the structures that VASP relaxed: the perfect cell's and the defect's at charges of +1, 0 and −1. The elements' energies are our DFT code's too, as the chemical potentials are. The structures, the spins, the orbitals that decide which states count and the relaxation that follows a capture are VASP's. So are r²SCAN's own gap and band edges above, and the energy by which the perfect crystal traps a carrier, which therefore compares only roughly with the energies here.", "The level (+1/−1) takes more than one electron at once (negative U), and there the charge 0 lies 0.45 eV higher.", "At a charge of +1, it has 1 F at 0.99 Å. At a charge of −1, it has 1 F at 1.02 Å, and 2 F atoms have moved 0.8 to 1.1 Å off their sites.", "At a charge of −1 the defect can capture a hole from the valence-band top, which frees 5.23 eV. The atoms then move, by 6.9 amu^½ Å in mass-weighted distance, and give 2.89 eV to phonons, so the emission peaks at 2.33 eV. Of that relaxation, 0.53 eV is the correction for the cell's size, mostly for the ions' polarisation beyond it. The motion and its forces are only those within the cell. By the forces that set off that motion, the phonons' mean energy is 49 meV, and so the Huang–Rhys factor is 59. That makes the band 0.89 eV wide at half its height in the cold, and 1.03 eV at 300 K. The two states' parabolas cross 0.47 eV up, which is the classical barrier to capture without light. Any error in HSE06's gap passes into these energies. This capture is at the level (0/−1), 5.23 eV above the valence-band top and 3.46 eV below the conduction-band bottom. That isn't among the levels above, since the state at a charge of 0 misses being stable by 0.45 eV where it comes nearest. In that state, with one unpaired electron and 50% of the atoms' spin on one P, it has 2 F at 1.04 to 1.26 Å, and one F atom has moved 0.9 Å towards it. Stiff modes rule the phonons' mean energy, so the Huang–Rhys factor is a lower bound. The hole is taken from its band's edge, though by this method it first traps itself in this crystal, by 1.88 eV, which would lower the zero-phonon line by as much. In our tests in GaN, this method's emission peaks were 0.15 to 0.9 eV too low.", "In r²SCAN the lowest state at a charge of −1 came from the proton's own structure, and lies 1.04 eV below the best from the other starting structures. From +1 to that state the H stays bonded to F, and one P–F bond lengthens from 1.68 to 2.71 Å.", "H is bonded at −1 as it is at +1, so it isn't a hydride there, and the two electrons are on the host.", "H₂ is taken as no richer than at 1000 K and 1 bar, and all else is at 0 K. Steam and hydrogen's other gaseous compounds are counted only as solids at 0 K, so in a crystal that hydrogen reduces easily the true formation energy is higher. With the Fermi level less than 3.06 eV above the valence-band top, or less than 0.40 eV below the conduction-band bottom, its energy is below zero, so it would form until it had pushed the Fermi level back."]}, "run_times": {"this_property": ["Our DFT code, r²SCAN single point (18 atoms, 45 k-points): 16 s on 4 vCPUs (Intel Xeon).", "Our DFT code, HSE06 single point (18 atoms, 24 k-points): 69 s on 16 vCPUs (Intel Xeon).", "Our DFT code, r²SCAN single point with band energies (18 atoms, 96 k-points, bands at 4 k-points): 17 s on 16 vCPUs (Intel Xeon).", "Our DFT code, r²SCAN DFPT Γ-point phonons, permittivity and Born charges with their ground state (18 atoms, 45 k-points, further k-points of its own for the field's response): 32 s on 16 vCPUs (AMD EPYC).", "pydefect, finite-size charge corrections, 13 runs: 2 to 4 s each on 4 vCPUs, summing to 32 s.", "Our DFT code, r²SCAN single point, 4 runs (1 k-point): from 40 s (90 atoms) to 2.2 min (91 atoms, spin-polarised) on 4 vCPUs (Intel Xeon), summing to 5.5 min.", "Its runs, timed or not, include those on the perfect crystal, and any on an element, but not those behind its hull of competing phases."]}}